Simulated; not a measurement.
{"formula": "NaBi3O4I2", "space_group": "Amm2", "property": "refractive index and optical absorption", "method": {"name": "r²SCAN with spin–orbit coupling, by independent particles, with the shift that would give HSE06's gap without the coupling, and without excitons, local fields or phonons", "program": "dft", "known_error": "In our tests it missed 15 measured gaps of compounds of Tl, Pb or Bi by 0.4 eV on average, mostly too low, and eight refractive indices were 4% too high."}, "notes": ["Each transition is smeared by 0.1 eV, which limits how well an onset is placed.", "The remaining notes are on the crystal's structure and ground state.", "With spin–orbit coupling a gap in r²SCAN is usually too narrow, so it needn't be nearer the real one than the gap without."], "values": {"refractive_index_at_long_wavelengths": 2.46, "electronic_permittivity": 6.07, "refractive_index_at_589_nm": 2.71, "refractive_index_at_589_nm_by_polarisation": {"along a": 2.79, "along b": 2.81, "along c": 2.51}, "birefringence_at_long_wavelengths": 0.187, "birefringence_at_589_nm": 0.295, "abbe_number": null, "onset_of_direct_absorption_at_1_per_μm_eV": 2.27, "onset_above_band_gap_eV": 0.26, "onset_of_direct_absorption_at_10_per_μm_eV": 2.97, "direct_absorption_at_589_nm_per_μm": 0, "efficiency_of_an_ideal_solar_cell_0.5_μm_thick_by_direct_absorption_percent": 14.0}, "structure": {"cell": {"a": 5.656, "b": 5.672, "c": 13.446}, "sites": [["Na", "2a", 0, 0, 0], ["Bi", "2a", 0, 0, 0.333], ["Bi", "2b", 0.5, 0, 0.4959], ["Bi", "2b", 0.5, 0, 0.8341], ["O", "8f", 0.2589, 0.24, 0.412], ["I", "2a", 0, 0, 0.6704], ["I", "2b", 0.5, 0, 0.1592]], "relaxed_in": "r²SCAN", "starting_structure": "a calculated one from the Materials Project"}, "ground_state": {"method": "r²SCAN", "program": "dft", "energy_above_hull_meV_per_atom": 0, "magnetic_order": "none"}, "notes_on_the_results": {"notes": ["Every transition is moved up by 0.45 eV, which without the coupling would make the least direct gap 3.10 eV, as in HSE06. The coupling narrows r²SCAN's least direct gap by 0.84 eV, to 1.81 eV, which the shift makes 2.26 eV. It narrows r²SCAN's band gap by 0.66 eV, and the same change turns the 2.67 eV in HSE06 into 2.02 eV.", "Some polarisation reaches 1 per μm at 2.26 eV, and at 2.60 eV all of them do, a spread of 0.34 eV. By axis, it is first reached at 2.26 eV along a, 2.26 eV along b and 2.60 eV along c.", "Up to 9 eV, the mean ε₂, smoothed by 0.1 eV, has peaks of 7.4 at 4.3 eV and 6.8 at 6.4 eV.", "The mean index rises by 0.2404 from 656 to 486 nm, for an Abbe number of 7.1, which doesn't count, since the crystal absorbs at or near those wavelengths.", "Sunlight (AM1.5G) offers 14.2 mA/cm² above the band gap of 2.02 eV, of which a film 500 nm thick on a mirror, with no reflection at its front, absorbs 8.9 by direct transitions. With only the radiative loss of a perfect absorber with that gap, a film's efficiency would be 14.0%.", "Without the coupling, by the same functional and shift, absorption would reach 1 per μm at 3.10 eV, which is 0.43 eV above its band gap of 2.67 eV; the spread between polarisations would be 0.26 eV; the index at 589 nm would be 2.53; the Abbe number would be 12.1; a film's efficiency would be 2.8%.", "The remaining notes are on the crystal's structure and ground state.", "Without spin–orbit coupling, a wide gap in r²SCAN of an oxide of Bi is typically within about 10% of the measured edge of absorption."]}, "run_times": {"this_property": ["r²SCAN single point, 2 runs (10 atoms): 12 s (48 k-points) and 20 s (200 k-points) on 4 vCPUs (Intel Xeon).", "HSE06 single point with band energies (10 atoms, 48 k-points, bands at 3 k-points): 16 s on 16 vCPUs (Intel Xeon).", "r²SCAN+SOC single point with band energies (10 atoms, 48 k-points, with a search for the band edges over many further k-points): 13 s on 16 vCPUs (Intel Xeon).", "r²SCAN+SOC single point with independent-particle optics (10 atoms, 75 k-points, 4,800-point k-mesh for the optics, 196 bands): 8.2 min on 16 vCPUs (AMD EPYC).", "r²SCAN single point with independent-particle optics (10 atoms, 75 k-points, 4,800-point k-mesh for the optics, 98 bands): 2.4 min on 16 vCPUs (Intel Xeon).", "r²SCAN single point with independent-particle optics (10 atoms, 96 k-points, 48-point k-mesh for the optics, 98 bands, k·p interpolation between the k-points): 58 s on 4 vCPUs (Intel Xeon).", "Together these used 3.1 vCPU-hours."]}}